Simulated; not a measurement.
{"material": "amorphous Si₇₃Ca₁₆Al₁₁ oxide", "family": "silicate glasses and oxynitrides", "design": {"base": "Si", "second": "Ca", "second_percent": 16, "third": "Al", "third_percent": 11, "fourth": null, "fourth_percent": 0, "nitrogen": 0}, "nominal_atomic_percent": {"Al": 3.95, "Ca": 5.75, "O": 64.09, "Si": 26.21}, "method": "One cell of this glass, which learned potentials quenched from the melt and DFT then relaxed. One cell's values scatter about the glass's. Springs kept the hot anions from pairing. So fast a quench leaves more disorder than a real glass has, and the composition may really crystallise or unmix. VASP then calculated the cells in r²SCAN+rVV10 at one k-point, without spin. A cell counts as relaxed if no force is over 0.15 eV/Å. A learned potential proposes how the ions follow a strain or a field, and directions in which it slides are pinned. That can leave one cell's modulus a fifth too high. The moduli are Voigt's averages, an upper bound. Neighbours are counted within 1.32 times the cation's usual distance to its three nearest anions, and their means are over the cations. The mean bond length averages each kind of bond's median. The formation energy is from the elements' crystals and molecules, whose runs had their own cutoff and k-meshes, with no correction. The electrons' responses are plain r²SCAN's. The spectrum is of independent electrons on a finer mesh, with the empty bands raised by HSE06's shift. Tauc's line is fitted where α is 30,000 to 200,000 per cm, and no gap is given where it ends well below the cells' lowest transitions. The index is at 633 nm, from ε∞ in a finite field, with that spectrum's dispersion.", "check_against_measurements": {"summary": "Against measurements on dense films and bulk glasses of oxides and oxynitrides, this method's mean error, and its root-mean-square error in a change, were: density 1% low and 5% (45 cases); Young's modulus 18% low and 21% (29 cases); index 1% high and 3% (34 cases); dielectric constant κ 3% low and 37% (76 cases); Tauc gap 13% low and 23% (31 cases, and 1 with no value). Over amorphous materials of all sorts, they were 1% high and 2% for 50 bond lengths, and 1% high and 13% for 53 coordination numbers. No formation energy or thermal conductivity was compared.", "properties": {"density": {"bar": "met", "least_change_taken_as_resolved": "12%"}, "Young's modulus": {"bar": "missed, with an error in a change of 21% (23% among films), against a bar of 11% and 64% for predicting no change", "least_change_taken_as_resolved": "26%"}, "refractive index": {"bar": "missed, with an error in a change of 4.1% among films, against a bar of 3.5% and 19% for predicting no change", "least_change_taken_as_resolved": "7%"}, "dielectric constant κ": {"bar": "missed, with an error in a change of 37% (45% among films), against a bar of 15% and 90% for predicting no change", "least_change_taken_as_resolved": "57%"}, "Tauc gap": {"bar": "missed, with an error in a change of 23%, against a bar of 9% and 39% for predicting no change", "least_change_taken_as_resolved": "26%"}, "mean bond length": {"bar": "missed, with an error in a change of 2.7% among films, against a bar of 2% and 22% for predicting no change", "least_change_taken_as_resolved": "4%"}, "mean coordination number": {"bar": "missed, with an error in a change of 13% (15% among films), against a bar of 10% and 69% for predicting no change", "least_change_taken_as_resolved": "17%"}}}, "atoms_in_the_cell": {"Al": 4, "Ca": 6, "O": 64, "Si": 26}, "density_g_per_cm3": 2.432, "youngs_modulus_gpa": 72.334, "mean_coordination": 4.389, "mean_bond_length_angstrom": 1.839, "formation_energy_ev_per_atom": -3.069, "static_dielectric_constant": 5.453, "refractive_index": 1.524, "tauc_gap_ev": 7.132, "bulk_modulus_gpa": 46.349, "shear_modulus_gpa": 29.169, "electronic_dielectric_constant": 2.294, "hse06_gap_between_levels_at_gamma_ev": 6.182, "failures": [], "structure_from_the_learned_potential": {"cubic_cell_side_angstrom": 11.281, "positions_angstrom": {"Al": [[8.698, 7.172, 7.274], [10.811, 5.212, 7.217], [9.032, 6.089, 0.758], [7.615, 3.923, 6.016]], "Ca": [[6.416, 9.304, 5.369], [6.677, 5.381, 2.768], [4.611, 9.594, 10.054], [4.301, 3.801, 4.4], [1.884, 2.72, 6.262], [11.162, 8.67, 8.705]], "O": [[8.82, 8.966, 11.064], [0.758, 0.986, 2.564], [5.68, 2.468, 8.562], [10.473, 6.61, 11.161], [9.882, 8.327, 6.653], [1.382, 8.457, 6.736], [6.743, 5.293, 5.238], [9.163, 5.609, 6.838], [5.277, 1.226, 3.544], [8.49, 7.139, 2.096], [8.119, 10.465, 6.674], [5.407, 0.077, 5.832], [0.049, 5.816, 8.803], [9.41, 4.546, 1.488], [5.396, 5.607, 7.44], [10.066, 10.449, 4.942], [0.052, 8.129, 4.501], [1.866, 6.049, 10.702], [6.731, 1.57, 1.419], [9.864, 10.425, 8.743], [2.559, 9.058, 9.027], [0.054, 2.331, 4.652], [7.592, 2.594, 10.344], [8.636, 8.433, 4.36], [6.355, 2.649, 5.501], [0.59, 5.996, 6.071], [3.87, 9.488, 6.723], [5.869, 0.621, 10.453], [6.385, 7.858, 10.246], [4.031, 1.689, 1.248], [7.085, 7.544, 6.722], [9.033, 9.831, 2.133], [3.297, 4.706, 8.919], [7.633, 0.434, 4.562], [4.186, 8.475, 3.198], [5.693, 7.178, 1.433], [3.515, 1.689, 9.914], [0.504, 3.602, 2.317], [1.564, 1.421, 0.182], [2.894, 0.824, 6.551], [8.98, 3.562, 5.001], [0.063, 4.162, 10.994], [4.429, 5.796, 3.445], [3.298, 6.968, 7.551], [4.911, 9.663, 0.893], [11.006, 3.484, 6.885], [7.366, 5.734, 0.128], [8.361, 0.184, 0.026], [7.871, 1.011, 8.412], [10.857, 10.811, 0.548], [2.475, 7.199, 4.667], [5.512, 3.587, 2.474], [7.283, 9.815, 9.02], [10.344, 2.058, 0.843], [8.775, 7.557, 8.969], [9.567, 1.36, 6.249], [7.854, 3.579, 7.716], [4.673, 11.257, 8.347], [3.29, 4.482, 6.331], [4.623, 5.901, 10.769], [5.065, 7.376, 5.349], [2.44, 2.712, 3.96], [3.018, 3.791, 0.084], [6.667, 8.985, 2.935]], "Si": [[7.324, 2.501, 8.719], [6.021, 6.581, 11.23], [10.036, 8.833, 5.132], [4.068, 11.128, 6.809], [6.194, 1.191, 4.877], [3.968, 7.138, 4.109], [8.408, 10.79, 8.285], [5.291, 8.669, 2.024], [7.19, 1.269, 11.209], [0.249, 0.954, 1.023], [9.301, 10.302, 0.599], [2.999, 2.171, 0.096], [6.067, 6.402, 6.208], [8.256, 8.567, 2.77], [3.762, 5.404, 7.532], [3.198, 5.134, 10.478], [1.113, 7.366, 5.494], [8.898, 0.098, 5.555], [5.359, 2.055, 2.124], [10.675, 3.637, 1.112], [10.173, 2.768, 5.681], [7.851, 8.525, 9.826], [1.016, 2.423, 3.333], [2.809, 8.507, 7.561], [4.921, 1.271, 9.295], [0.272, 5.663, 10.4]]}}, "structure_relaxed_by_dft": {"cubic_cell_side_angstrom": 11.282, "positions_angstrom": {"Al": [[8.705, 7.18, 7.275], [10.812, 5.216, 7.216], [9.032, 6.09, 0.763], [7.623, 3.932, 6.018]], "Ca": [[6.412, 9.301, 5.371], [6.684, 5.377, 2.77], [4.623, 9.601, 10.049], [4.304, 3.805, 4.398], [1.883, 2.724, 6.269], [11.173, 8.695, 8.692]], "O": [[8.787, 8.96, 11.079], [0.756, 0.986, 2.562], [5.674, 2.473, 8.556], [10.473, 6.613, 11.17], [9.892, 8.336, 6.663], [1.385, 8.453, 6.727], [6.738, 5.295, 5.245], [9.165, 5.616, 6.832], [5.276, 1.228, 3.549], [8.487, 7.138, 2.1], [8.122, 10.461, 6.674], [5.417, 0.077, 5.832], [0.046, 5.82, 8.8], [9.407, 4.547, 1.492], [5.401, 5.618, 7.46], [10.074, 10.451, 4.946], [0.051, 8.124, 4.497], [1.862, 6.053, 10.702], [6.725, 1.558, 1.422], [9.848, 10.424, 8.768], [2.564, 9.065, 9.019], [0.052, 2.327, 4.654], [7.587, 2.594, 10.345], [8.636, 8.438, 4.367], [6.369, 2.65, 5.505], [0.596, 5.987, 6.068], [3.871, 9.486, 6.711], [5.868, 0.619, 10.446], [6.375, 7.85, 10.237], [4.026, 1.688, 1.252], [7.09, 7.554, 6.725], [9.041, 9.83, 2.137], [3.293, 4.702, 8.922], [7.636, 0.426, 4.554], [4.194, 8.477, 3.194], [5.697, 7.184, 1.428], [3.513, 1.685, 9.916], [0.502, 3.597, 2.318], [1.556, 1.425, 0.179], [2.907, 0.836, 6.543], [8.982, 3.563, 4.998], [0.059, 4.164, 10.994], [4.454, 5.798, 3.448], [3.293, 6.963, 7.548], [4.95, 9.677, 0.883], [11.004, 3.487, 6.889], [7.369, 5.737, 0.131], [8.357, 0.18, 0.024], [7.859, 1.015, 8.399], [10.855, 10.806, 0.544], [2.482, 7.197, 4.663], [5.521, 3.585, 2.476], [7.269, 9.816, 9.019], [10.336, 2.056, 0.842], [8.772, 7.559, 8.969], [9.561, 1.363, 6.251], [7.854, 3.59, 7.718], [4.676, 11.258, 8.339], [3.306, 4.479, 6.329], [4.616, 5.896, 10.777], [5.062, 7.377, 5.358], [2.441, 2.713, 3.973], [3.014, 3.789, 0.091], [6.672, 8.981, 2.942]], "Si": [[7.321, 2.506, 8.718], [6.017, 6.576, 11.229], [10.041, 8.834, 5.136], [4.075, 11.127, 6.801], [6.201, 1.191, 4.877], [3.975, 7.141, 4.107], [8.396, 10.794, 8.288], [5.301, 8.676, 2.023], [7.186, 1.264, 11.21], [0.242, 0.951, 1.019], [9.298, 10.298, 0.597], [2.994, 2.168, 0.098], [6.068, 6.407, 6.218], [8.26, 8.567, 2.775], [3.765, 5.402, 7.538], [3.19, 5.132, 10.483], [1.117, 7.358, 5.484], [8.898, 0.098, 5.553], [5.356, 2.051, 2.126], [10.671, 3.636, 1.112], [10.173, 2.768, 5.684], [7.842, 8.524, 9.825], [1.017, 2.42, 3.337], [2.813, 8.505, 7.553], [4.918, 1.271, 9.289], [0.268, 5.668, 10.401]]}}, "run_times": ["melt and quench on the learned potential PET-MAD-S 1.6, 6 runs (98 to 103 atoms): 3,643 to 4,007 s each on 4 vCPUs (AMD EPYC, Intel Xeon).", "r²SCAN+rVV10 relaxation in VASP, 6 runs (98 to 103 atoms): 202 to 1,079 s each on 16 vCPUs (AMD EPYC, Intel Xeon).", "r²SCAN response to a field in VASP, 4 runs (98 to 100 atoms): 882 to 1,726 s each on 16 vCPUs (AMD EPYC, Intel Xeon).", "r²SCAN response to a field in VASP (again, by damped steps, as the Born charges had missed their sum rule), 3 runs (100 atoms): 2,547 to 3,346 s each on 16 vCPUs (AMD EPYC).", "r²SCAN+rVV10 force constants in VASP, 4 runs (98 to 100 atoms): 485 to 1,166 s each on 16 vCPUs (AMD EPYC).", "r²SCAN+rVV10 elastic constants in VASP, 6 runs (98 to 103 atoms): 692 to 1,265 s each on 16 vCPUs (AMD EPYC, Intel Xeon).", "HSE06 levels in VASP, 4 runs (98 to 100 atoms): 129 to 198 s each on 16 vCPUs (AMD EPYC, Intel Xeon).", "r²SCAN optical spectrum in VASP, 4 runs (98 to 100 atoms): 388 to 787 s each on 16 vCPUs (AMD EPYC, Intel Xeon)."]}